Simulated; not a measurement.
{"material": "amorphous Zr₅₅Nb₂₅Al₂₀ oxide", "family": "optical oxide films and glasses", "design": {"base": "Zr", "second": "Nb", "second_percent": 25, "third": "Al", "third_percent": 20, "fourth": null, "fourth_percent": 0}, "nominal_atomic_percent": {"Al": 6.61, "Nb": 8.26, "O": 66.94, "Zr": 18.18}, "method": "One cell of this glass, which learned potentials quenched from the melt and DFT then relaxed. One cell's values scatter about the glass's. Springs kept the hot anions from pairing. So fast a quench leaves more disorder than a real glass has, and the composition may really crystallise or unmix. VASP then calculated the cells in r²SCAN+rVV10 at one k-point, without spin. A cell counts as relaxed if no force is over 0.15 eV/Å. A learned potential proposes how the ions follow a strain or a field, and directions in which it slides are pinned. That can leave one cell's modulus a fifth too high. The moduli are Voigt's averages, an upper bound. Neighbours are counted within 1.32 times the cation's usual distance to its three nearest anions, and their means are over the cations. The mean bond length averages each kind of bond's median. The formation energy is from the elements' crystals and molecules, whose runs had their own cutoff and k-meshes, with no correction. The electrons' responses are plain r²SCAN's. The spectrum is of independent electrons on a finer mesh, with the empty bands raised by HSE06's shift. Tauc's line is fitted where α is 30,000 to 200,000 per cm, and no gap is given where it ends well below the cells' lowest transitions. The index is at 633 nm, from ε∞ in a finite field, with that spectrum's dispersion.", "check_against_measurements": {"summary": "Against measurements on dense films and bulk glasses of oxides and oxynitrides, this method's mean error, and its root-mean-square error in a change, were: density 1% low and 5% (45 cases); Young's modulus 18% low and 21% (29 cases); index 1% high and 3% (34 cases); dielectric constant κ 3% low and 37% (76 cases); Tauc gap 13% low and 23% (31 cases, and 1 with no value). Over amorphous materials of all sorts, they were 1% high and 2% for 50 bond lengths, and 1% high and 13% for 53 coordination numbers. No formation energy or thermal conductivity was compared.", "properties": {"density": {"bar": "met", "least_change_taken_as_resolved": "12%"}, "Young's modulus": {"bar": "missed, with an error in a change of 21% (23% among films), against a bar of 11% and 64% for predicting no change", "least_change_taken_as_resolved": "26%"}, "refractive index": {"bar": "missed, with an error in a change of 4.1% among films, against a bar of 3.5% and 19% for predicting no change", "least_change_taken_as_resolved": "7%"}, "dielectric constant κ": {"bar": "missed, with an error in a change of 37% (45% among films), against a bar of 15% and 90% for predicting no change", "least_change_taken_as_resolved": "57%"}, "Tauc gap": {"bar": "missed, with an error in a change of 23%, against a bar of 9% and 39% for predicting no change", "least_change_taken_as_resolved": "26%"}, "mean bond length": {"bar": "missed, with an error in a change of 2.7% among films, against a bar of 2% and 22% for predicting no change", "least_change_taken_as_resolved": "4%"}, "mean coordination number": {"bar": "missed, with an error in a change of 13% (15% among films), against a bar of 10% and 69% for predicting no change", "least_change_taken_as_resolved": "17%"}}}, "known_limit": "In the comparison with measurements, five of nine films with much La or Zr had a calculated κ of 1.6 to 1.8 times the measured one, though two of LaLuO₃ had a third too little. So a rise in κ that comes from adding either may not be real.", "atoms_in_the_cell": {"Al": 6, "Nb": 8, "O": 65, "Zr": 18}, "density_g_per_cm3": 5.077, "youngs_modulus_gpa": 133.822, "mean_coordination": 6.219, "mean_bond_length_angstrom": 2.062, "formation_energy_ev_per_atom": -3.357, "bulk_modulus_gpa": 116.948, "shear_modulus_gpa": 51.105, "failures": [], "structure_from_the_learned_potential": {"cubic_cell_side_angstrom": 10.553, "positions_angstrom": {"Al": [[5.091, 0.643, 2.32], [2.034, 0.243, 1.59], [7.794, 0.809, 7.938], [6.454, 1.079, 10.112], [7.858, 4.056, 9.774], [10.425, 1.065, 6.476]], "Nb": [[7.072, 3.742, 1.98], [8.677, 8.715, 5.905], [8.66, 7.316, 9.556], [0.303, 4.344, 10.372], [3.571, 8.306, 5.61], [2.345, 1.29, 4.375], [1.956, 1.161, 9.227], [2.585, 4.493, 2.634]], "O": [[6.607, 1.551, 5.508], [5.28, 7.804, 0.978], [8.36, 10.325, 1.692], [6.993, 2.577, 0.3], [10.497, 8.077, 9.839], [0.139, 5.951, 1.101], [7.125, 7.665, 5.846], [0.721, 6.885, 7.417], [0.406, 0.487, 8.187], [4.726, 6.872, 6.999], [8.546, 7.385, 0.933], [6.214, 10.129, 3.153], [9.839, 7.498, 4.867], [5.602, 0.024, 0.686], [3.768, 4.335, 4.013], [1.517, 5.618, 9.648], [1.621, 2.884, 3.634], [8.657, 9.985, 4.534], [0.843, 5.299, 3.518], [5.897, 2.167, 2.705], [2.094, 9.587, 9.355], [2.667, 8.259, 7.313], [7.59, 7.428, 3.129], [6.547, 4.969, 5.645], [4.102, 1.635, 4.982], [3.284, 7.331, 10.004], [2.478, 9.083, 1.405], [3.258, 1.274, 7.925], [8.802, 2.185, 2.281], [7.005, 6.546, 8.407], [9.155, 8.239, 7.75], [7.252, 8.598, 9.783], [6.168, 1.412, 8.409], [2.851, 6.265, 1.83], [9.093, 5.422, 9.656], [0.275, 8.082, 2.434], [1.914, 7.452, 4.865], [0.026, 9.762, 6.095], [1.029, 0.248, 3.179], [8.734, 4.664, 2.072], [9.646, 2.126, 4.882], [9.322, 4.95, 4.602], [3.77, 4.05, 1.248], [8.116, 0.512, 9.636], [10.091, 4.377, 6.889], [5.963, 5.0, 2.898], [7.507, 3.265, 4.025], [2.366, 5.13, 6.483], [4.951, 9.573, 8.725], [0.828, 3.587, 1.472], [7.393, 3.894, 8.07], [3.403, 0.831, 2.613], [9.355, 3.058, 10.139], [4.921, 9.569, 6.164], [4.578, 7.434, 4.241], [8.959, 1.78, 7.171], [3.168, 0.776, 0.128], [7.421, 9.908, 7.058], [1.391, 2.958, 9.462], [1.453, 1.55, 5.94], [4.335, 5.157, 9.096], [6.599, 4.943, 0.36], [4.982, 3.278, 6.705], [2.643, 9.829, 4.869], [0.673, 0.705, 0.51]], "Zr": [[7.065, 8.772, 1.5], [9.33, 1.157, 0.572], [6.159, 8.34, 7.779], [1.457, 7.415, 0.675], [5.477, 3.289, 4.707], [0.798, 8.973, 4.177], [10.123, 3.46, 3.361], [4.548, 5.844, 0.486], [7.673, 1.018, 3.755], [0.734, 8.887, 8.043], [2.701, 6.247, 8.041], [9.541, 6.533, 2.742], [5.719, 4.976, 7.61], [0.585, 5.728, 5.757], [3.944, 9.273, 10.408], [8.502, 3.605, 6.139], [4.925, 0.989, 6.844], [6.271, 6.529, 4.302]]}}, "structure_relaxed_by_dft": {"cubic_cell_side_angstrom": 10.547, "positions_angstrom": {"Al": [[5.092, 0.64, 2.329], [2.046, 0.255, 1.592], [7.791, 0.819, 7.939], [6.453, 1.083, 10.118], [7.859, 4.059, 9.774], [10.412, 1.079, 6.476]], "Nb": [[7.065, 3.733, 1.994], [8.667, 8.716, 5.895], [8.648, 7.321, 9.548], [0.29, 4.36, 10.376], [3.558, 8.292, 5.601], [2.356, 1.283, 4.392], [1.944, 1.172, 9.231], [2.573, 4.457, 2.609]], "O": [[6.62, 1.554, 5.515], [5.281, 7.801, 0.965], [8.366, 10.303, 1.665], [6.99, 2.58, 0.316], [10.505, 8.059, 9.834], [0.142, 5.943, 1.102], [7.112, 7.663, 5.848], [0.721, 6.886, 7.404], [0.397, 0.491, 8.194], [4.711, 6.873, 7.005], [8.538, 7.376, 0.928], [6.216, 10.118, 3.156], [9.819, 7.494, 4.862], [5.602, 0.026, 0.694], [3.766, 4.278, 3.994], [1.514, 5.595, 9.626], [1.604, 2.875, 3.645], [8.681, 9.97, 4.504], [0.847, 5.301, 3.513], [5.903, 2.158, 2.725], [2.095, 9.577, 9.352], [2.665, 8.262, 7.303], [7.591, 7.429, 3.129], [6.542, 4.966, 5.644], [4.105, 1.622, 5.006], [3.28, 7.326, 9.997], [2.498, 9.087, 1.413], [3.244, 1.271, 7.911], [8.805, 2.166, 2.292], [6.997, 6.552, 8.413], [9.149, 8.24, 7.744], [7.246, 8.609, 9.761], [6.172, 1.423, 8.417], [2.852, 6.242, 1.817], [9.097, 5.421, 9.647], [0.27, 8.077, 2.426], [1.889, 7.468, 4.856], [0.012, 9.771, 6.098], [1.022, 0.263, 3.162], [8.732, 4.647, 2.055], [9.637, 2.114, 4.891], [9.306, 4.959, 4.577], [3.773, 4.026, 1.235], [8.116, 0.524, 9.635], [10.091, 4.387, 6.875], [5.95, 5.001, 2.884], [7.51, 3.275, 4.029], [2.368, 5.132, 6.464], [4.947, 9.606, 8.694], [0.837, 3.573, 1.481], [7.398, 3.896, 8.067], [3.407, 0.861, 2.615], [9.346, 3.057, 10.152], [4.908, 9.557, 6.135], [4.564, 7.398, 4.251], [8.954, 1.797, 7.18], [3.177, 0.778, 0.126], [7.415, 9.917, 7.047], [1.379, 2.951, 9.468], [1.45, 1.544, 5.947], [4.334, 5.154, 9.092], [6.599, 4.94, 0.357], [4.986, 3.271, 6.724], [2.62, 9.831, 4.851], [0.694, 0.703, 0.502]], "Zr": [[7.06, 8.764, 1.5], [9.34, 1.146, 0.576], [6.15, 8.339, 7.764], [1.467, 7.422, 0.684], [5.462, 3.278, 4.726], [0.773, 8.996, 4.163], [10.123, 3.45, 3.362], [4.549, 5.835, 0.485], [7.675, 1.021, 3.778], [0.734, 8.888, 8.04], [2.697, 6.24, 8.032], [9.538, 6.518, 2.738], [5.721, 4.967, 7.613], [0.587, 5.739, 5.736], [3.946, 9.272, 10.39], [8.497, 3.614, 6.131], [4.917, 0.969, 6.876], [6.274, 6.521, 4.296]]}}, "run_times": ["melt and quench on the learned potential PET-MAD-S 1.6 (with VASP's single points, to correct its pressure), 6 runs (97 to 103 atoms): 2,845 to 6,579 s each on 4 vCPUs (AMD EPYC, Intel Xeon).", "r²SCAN+rVV10 relaxation in VASP, 6 runs (97 to 103 atoms): 214 to 825 s each on 16 vCPUs (AMD EPYC, Intel Xeon).", "r²SCAN response to a field in VASP, 4 runs (97 to 103 atoms): 1,062 to 1,301 s each on 16 vCPUs (Intel Xeon).", "r²SCAN+rVV10 force constants in VASP, 4 runs (97 to 103 atoms): 393 to 776 s each on 16 vCPUs (AMD EPYC, Intel Xeon).", "r²SCAN+rVV10 elastic constants in VASP, 6 runs (97 to 103 atoms): 702 to 1,089 s each on 16 vCPUs (AMD EPYC, Intel Xeon).", "HSE06 levels in VASP, 4 runs (97 to 103 atoms): 171 to 319 s each on 16 vCPUs (AMD EPYC, Intel Xeon).", "r²SCAN optical spectrum in VASP, 4 runs (97 to 103 atoms): 527 to 1,328 s each on 16 vCPUs (AMD EPYC, Intel Xeon)."]}